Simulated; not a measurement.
{"film": "amorphous In–Ga–Zn oxide (In:Ga:Zn = 1:3:6)", "defect": "one F in place of an O", "series": "F atoms in place of O in amorphous In–Ga–Zn oxide (In:Ga:Zn = 1:3:6), from site to site", "method": "Plane-wave PAW DFT in our DFT code, at the one k-point (¼, ¼, ¼) and at the film's own fixed lattice. r²SCAN found the structures, with the middle of a smooth cutoff at 330 eV in the searches and then at 540 eV. HSE06, DD-PBE0 and HISS are single points at those structures, at 510 eV. DD-PBE0 has 1/ε∞ = 0.288 of exact exchange, by the film's calculated ε∞, and HISS is a double range-separated hybrid. An even number of electrons was relaxed without spin, and then tested for a lower magnetic state in r²SCAN, but not in the hybrids. \"HSE06, relaxed\" is no single point, but has each structure converged again in HSE06. At each charge DFT relaxed starting structures about the site. Where a first round of those gave a form of the wanted sort, with an even number of electrons, a learned potential proposed more. The lowest form of that sort was taken, which needn't be the lowest in the cell. Where hops were searched, it then settled, step by step, into any lower minimum that it reaches with its charge kept, either over less than 0.2 eV or, if that minimum is no hop away, by a way no higher than its lowest hop. The film wasn't annealed about it. At +1 it's the ion F⁻ at the chosen O's site, or within 2.5 Å of it. At −1, r²SCAN searched for a form that traps two further electrons on metals, of which one lies within 4.2 Å of that site or of the ion. Where there is none, or the level (+1/−1) lies over the conduction edge, it's a shallow donor as far as this search shows, and any such trap is at most metastable. Its starts had the ion at or beside its site, so that form and level are for an ion that has had no time to diffuse away. Parting into a neutral vacancy and a distant ion is often lower, and is estimated apart, where both were calculated. That adds the vacancy's formation energy to that of the added ion that is its cell's lowest in r²SCAN, with no interaction or barrier. Charge 0 wasn't searched, since all three traps of one electron that we tested gave it to the band in a larger cell. A formation energy has the Fermi level at the same method's conduction edge, counts F from ½F₂ and O from ½O₂ at rest, and has Kumagai and Oba's correction for a charge's images. A level (q/q′) is the Fermi level at which those charges' lowest forms tie. Unless they say otherwise, levels are counted from the same method's conduction edge in the perfect cell, with its atoms at rest, so a positive one is in the band. The valence edge is that cell's highest filled level, and a level under it means that the holes would rather be in the band. Two charges' forms may lie at different places, and what is calculated from both then includes the energy of that move. The edges are from a 2×2×2 mesh through Γ. Electrons that spread over more than a quarter of the atoms are the band's, and give no value. Atoms' charges and spins, lengths and harmonic wavenumbers are r²SCAN's, the last with all but the defect's own atoms held. A free energy adds the ideal gases, those atoms' modes and an O₂'s spin states, less the chosen O's three modes for each O of the film that those atoms include or replace, and no other change in the film's vibrations or edges. To see whether the glass itself had relaxed, each of r²SCAN's forms was undone and relaxed, which can miss a gain. A form one hop away wasn't, and may include one. It's the end of a hop that was recorded, and others may end lower. In, Ga and Zn count as bonded to O, F or N within 2.65, 2.35 and 2.5 Å, and to Cl within 0.35 more. Two anions are bonded within 2.1 Å, or 2.3 with Cl. A metal's count of O leaves out an added O₂. Its bond to O is broken or made if it passes that length by 0.15 Å on both sides. Coordinates are in Å from the middle of the defect's anions, or from the O that has most of a lone hole, as are a form's distances to the chosen site and to other forms. The film's change leaves out any atom that is added or taken out, with its bonds.", "film's_making": "The film is modelled by 8 cubic, periodic and stoichiometric cells of 154 atoms, with no surface and no hydrogen of their own. A learned potential cooled each from a melt, at 10 K/ps from 1,900 to 700 K, at no pressure. r²SCAN relaxed the cells to zero pressure, though a cube keeps a shear stress of about 1 GPa, and aged them: it put a vacancy (neutral, and +2) or a proton at each O, or a hydride beside each metal atom, relaxed, undid that and relaxed again, and kept any form that was over 0.04 eV lower with no O–O or metal–metal bond. A wider search can still find lower ones. A sputtered or ALD film isn't made so, and its structure may differ.", "known_errors": "At 30 sites of ten such defects in three compositions, r²SCAN's search was repeated with up to twice the starts and other random shakes. Of their 55 forms, 51 kept their energy within 0.05 eV. The other four differed by 0.3 to 0.5 eV (20 to 35% of r²SCAN's mean gap), two each way, so a search can miss a lower form. The two that fell were among the five traps beside F or Cl, so the level (+1/−1) may well be too high, there by 0.15 eV. In cells four times as large, relaxed again in r²SCAN at the lower cutoff and with no new search, 55 formation energies moved by 0.13 eV, and 39 levels by 0.12 (root mean squares; both about 9% of that gap). Those of charged added O, of two holes and of two trapped electrons moved by up to 0.5. At the same structures, 16 r²SCAN levels differed in VASP by 0.04 eV, and 47 formation energies by 0.08 (root mean squares; 3 and 6% of that gap). From each method's conduction edge, 27 two-electron levels of added O, and of N, F or Cl in an O's place, lay on average 0.60 eV higher in r²SCAN than in the RPA with G₀W₀'s edge, and 0.42 higher in HSE06 (20 and 14% of G₀W₀'s gap). DD-PBE0's and HISS's differed from the RPA's by 2 and 4% of it (root mean squares).", "lab_check": "No energy or level of this defect in an amorphous film was compared with a measurement, so those and their trends with composition are unchecked. In crystals, the enthalpies of making ZnF₂ and GaF₃ from their metals' oxides and F₂, with O₂ given off, were compared with measured ones, at 298 K and with r²SCAN's harmonic modes. HSE06's were 2.5% off (0.05 eV for each F; a root mean square), within our bar of 0.2 eV, r²SCAN's and DD-PBE0's 3%, and HISS's 6%. In crystalline In₂O₃ and ZnO, r²SCAN's search found no form that traps further electrons. That agrees with measured films of In₂O₃ and (Mg,Zn)O, in which F is a shallow donor, though most of their F gives no carrier. HSE06's gap of amorphous InGaZnO₄ is 21% under measured ones, and DD-PBE0's and HISS's are 8 to 9% over.", "cell": {"atoms": "In7 Ga21 Zn42 O84", "side_Å": 12.47, "film's_density_g/cm³": 5.44}, "site": "cell 4, site 70 (GaZn2), an O that was chosen at random, apart from its cell's others", "that_O_in_the_perfect_film": {"its_metals_(and_how_many_O_each_has)": "Ga at 1.82 Å (4 O), Zn at 1.87 Å (4 O), Zn at 1.94 Å (4 O)", "Bader_charge_e": -1.29, "electron's_potential_energy_over_the_mean_at_O_eV": 0.03, "atoms_within_3.5_Å_of_it_xyz": "O 0.00 0.00 0.00; Ga -0.16 -0.03 1.81; Zn -0.18 1.67 -0.82; Zn -0.47 -1.62 -0.96; Ga 2.22 -0.29 -1.66; O 1.16 1.15 -2.27; O -1.85 0.83 2.00; O 1.32 -1.91 -1.76; O 1.22 1.04 2.59; O -1.88 -2.42 0.07; O -0.34 -1.63 2.59; O 1.35 2.80 0.09; O 3.15 0.27 -0.16; O -1.23 -1.19 -2.77"}, "cell's_gap_eV": {"r²SCAN": 1.55, "HSE06": 2.72, "DD-PBE0": 3.8, "HISS": 3.62, "HSE06, relaxed": 2.79}, "calculated_static_permittivity_in_the_correction": 11.7, "charges": [{"charge": "+1", "starting_structures": "26, of which 1 went to another place or bonding", "it_is": "a fluoride ion", "its_anions": [{"atom": "F", "its_metals_(and_how_many_O_each_has)": "Ga at 1.86 Å (3 O), Zn at 2.27 Å (4 O), Zn at 2.40 Å (4 O)", "Bader_charge_e": -0.8}], "from_the_chosen_site_Å": 0.69, "film's_change": {"furthest_move": "O by 1.24 Å", "move_over_0.5_Å": "3 O and 1 Ga", "bonds_broken": "1 Ga–O and 3 Zn–O", "bonds_made": "1 Ga–O and 1 Zn–O"}, "atoms_within_3.5_Å_xyz": "F 0.00 0.00 0.00; Ga -0.66 0.34 1.70; Zn -0.97 -1.67 -1.19; Ga 1.64 0.10 -1.73; Zn -0.75 2.17 -0.70; O 0.78 -1.55 -1.95; O -1.76 1.69 0.95; O 0.51 1.54 -2.20; O 2.65 0.65 -0.25; O 0.69 1.39 2.52; O -2.39 -1.78 -0.04; O -1.44 -1.03 2.51; O 2.04 -1.53 1.85; O 0.85 3.21 0.05; Ga 3.27 -0.80 0.74", "its_own_atoms'_wavenumbers_cm⁻¹": [477, 229, 187], "formation_energy_eV": {"r²SCAN": -0.79, "HSE06": -0.48, "DD-PBE0": -0.04, "HISS": -0.09, "HSE06, relaxed": -0.39}, "of_which_the_images'_correction_in_r²SCAN_eV": 0.09, "to_add_for_a_free_energy_eV": {"against": "1 bar of F₂ and 0.2 bar of O₂", "100 °C": -0.07}}, {"charge": "−1", "starting_structures": "52, of which 31 shared their charge with a band, or had no bond to hold it", "it_is": "a fluoride ion, with two electrons trapped near it", "its_anions": [{"atom": "F", "its_metals_(and_how_many_O_each_has)": "Ga at 1.86 Å (3 O), Zn at 2.23 Å (4 O), Zn at 2.33 Å (2 O)", "Bader_charge_e": -0.8}], "trapped_electrons": {"of_the_highest_filled_level": "Zn with 2 O has 21% (and gains 0.60 e), Zn with 4 O has 15% (and gains 0.31 e), Zn with 3 O has 9% (and gains 0.19 e)", "closest_of_those_metals": "Zn–Zn at 2.56 Å, against 2.94 in the perfect film"}, "from_the_chosen_site_Å": 0.4, "film's_change": {"furthest_move": "O by 3.61 Å", "move_over_0.5_Å": "2 O, 2 Zn and 1 Ga", "bonds_broken": "1 Ga–O and 6 Zn–O", "bonds_made": "1 Ga–O and 3 Zn–O"}, "atoms_within_3.5_Å_xyz": "F 0.00 0.00 0.00; Ga -0.50 0.04 1.79; Zn -0.60 1.83 -1.13; Zn -1.00 -1.82 -1.07; Ga 1.87 -0.21 -1.83; O 0.91 -1.80 -1.86; O 0.89 1.09 2.47; O -2.16 0.93 -1.60; O 0.85 1.25 -2.42; O -2.13 0.94 1.67; O 2.83 0.36 -0.33; O 0.89 2.83 -0.07; O -0.93 -1.58 2.37; Zn -3.15 1.34 -0.01; O 2.29 -1.83 1.79", "its_own_atoms'_wavenumbers_cm⁻¹": [458, 224, 204], "trapped_electrons'_Kohn–Sham_level_from_the_conduction_edge_eV": {"r²SCAN": -0.2, "HSE06": -0.77, "DD-PBE0": -1.68, "HISS": -1.19, "HSE06, relaxed": -0.96}, "formation_energy_eV": {"r²SCAN": 0.91, "HSE06": 0.8, "DD-PBE0": 0.41, "HISS": 0.69, "HSE06, relaxed": 0.75}, "of_which_the_images'_correction_in_r²SCAN_eV": 0.14, "to_add_for_a_free_energy_eV": {"against": "1 bar of F₂ and 0.2 bar of O₂", "100 °C": -0.07}}], "between_the_charges'_forms_in_r²SCAN_Å": {"+1 and −1": 0.4}, "levels_from_the_conduction_edge_eV": {"(+1/−1)": {"r²SCAN": 0.85, "HSE06": 0.64, "DD-PBE0": 0.22, "HISS": 0.39, "HSE06, relaxed": 0.57}}, "stablest_of_these_charges_at_the_conduction_edge,_before_any_hop": {"r²SCAN": "+1", "HSE06": "+1", "DD-PBE0": "+1", "HISS": "+1", "HSE06, relaxed": "+1"}, "those_methods_agree_on_it": true, "formation_energy_of_this_site's_bare_vacancy,_before_any_settling_elsewhere,_by_charge_eV": {"+2": {"r²SCAN": 3.75, "HSE06": 4.1, "DD-PBE0": 5.09, "HISS": 5.25, "HSE06, relaxed": 4.25}, "0": {"r²SCAN": 3.19, "HSE06": 3.08, "DD-PBE0": 3.13, "HISS": 3.41, "HSE06, relaxed": 3.1}}, "energy_of_filling_it_from_½F₂,_with_electrons_at_the_conduction_edge_eV": {"from charge 0 to +1": {"r²SCAN": -3.99, "HSE06": -3.56, "DD-PBE0": -3.17, "HISS": -3.49, "HSE06, relaxed": -3.5}, "from charge +2 to +1": {"r²SCAN": -4.54, "HSE06": -4.59, "DD-PBE0": -5.13, "HISS": -5.33, "HSE06, relaxed": -4.65}}, "if_it_parts_into_that_vacancy_and_a_distant_ion": {"added_ions_compared_in_this_cell": 2, "formation_energy_of_the_lowest_at_−1_eV": {"r²SCAN": -3.63, "HSE06": -3.73, "DD-PBE0": -4.25, "HISS": -4.42, "HSE06, relaxed": -3.74}, "its_sum_with_the_neutral_vacancy's_eV": {"r²SCAN": -0.44, "HSE06": -0.65, "DD-PBE0": -1.12, "HISS": -1.02, "HSE06, relaxed": -0.64}, "that_sum_over_the_searched_form_at_−1_eV": {"r²SCAN": -1.35, "HSE06": -1.46, "DD-PBE0": -1.52, "HISS": -1.71, "HSE06, relaxed": -1.39}, "level_(+1/−1)_with_that_sum,_from_the_conduction_edge_eV": {"r²SCAN": 0.18, "HSE06": -0.09, "DD-PBE0": -0.54, "HISS": -0.46, "HSE06, relaxed": -0.12}}, "notes": ["At charge −1, in r²SCAN, the highest filled level lies over the conduction edge or within 0.3 eV of it, so in a larger cell the band may take its electrons.", "In r²SCAN, HSE06, DD-PBE0, HISS and relaxed HSE06 it's a shallow donor here, unless the ion can leave its site behind, and this form at −1 is at most metastable."], "note_on_the_runs": "A run of rough relaxations has up to four, with the time of all and the steps of the longest.", "run_times": ["rough r²SCAN relaxations of a search, in our DFT code, 38 runs (154 atoms): 75 to 2,039 s each on 4 vCPUs (AMD EPYC, Intel Xeon).", "relaxations with a learned potential, and not DFT (154 atoms): 6 s on one shared H100.", "r²SCAN relaxation and single point, in our DFT code, 3 runs (154 atoms): 162 to 440 s each on 8 vCPUs (AMD EPYC, Intel Xeon).", "single points in HSE06, DD-PBE0, HISS, with the search for lower states, in our DFT code, 2 runs (154 atoms): 1,582 to 1,609 s each on 16 vCPUs (Intel Xeon).", "HSE06 relaxation and single point, in our DFT code, 2 runs (154 atoms): 451 to 519 s each on 16 vCPUs (Intel Xeon).", "r²SCAN force constants by finite differences, in our DFT code, 3 runs (154 atoms): 174 to 227 s each on 8 vCPUs (AMD EPYC).", "the molecule F₂ in each method, with its modes, in our DFT code (2 atoms): 238 s on 8 vCPUs (AMD EPYC 9755).", "the molecule O₂ in each method, in our DFT code (2 atoms): 270 s on 8 vCPUs (AMD EPYC).", "rough r²SCAN relaxations of a search, in our DFT code (154 atoms): 46 s on 8 vCPUs (AMD EPYC).", "r²SCAN relaxation and single point, in our DFT code (154 atoms): 20 s on one H200.", "single points in HSE06, DD-PBE0, HISS, with the search for lower states, in our DFT code (154 atoms): 49 s on one H200.", "HSE06 relaxation and single point, in our DFT code (154 atoms): 23 s on one H200.", "single points in r²SCAN, HSE06, DD-PBE0, HISS, with the search for lower states, in our DFT code (154 atoms): 100 s on one H200.", "single points in HSE06, with the search for lower states, in our DFT code (154 atoms): 30 s on one H200."]}